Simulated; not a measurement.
{"formula": "Cd5TeS4", "space_group": "P3m1", "property": "spin–orbit splittings at the band edges", "method": {"name": "r²SCAN with spin–orbit coupling", "program": "dft", "known_error": "In our tests on 11 semiconductors with no atom heavier than tellurium, r²SCAN's split-off energies were typically 5% under the measured ones (in Carrier and Wei, arXiv:cond-mat/0403409), while its gaps are usually too narrow, and its spin splittings have had only one test against measurement (Sakano et al., arXiv:1205.3005)."}, "notes": ["The bands, and so the gap, were made self-consistent with spin–orbit coupling, with no atom moved.", "The remaining notes are on the crystal's structure and ground state.", "With spin–orbit coupling a gap in r²SCAN+rVV10 is usually too narrow, so it needn't be nearer the real one than the gap without."], "caution": "The crystal's structure or ground state is in some doubt; see the notes after the results.", "structure": {"cell": {"a": 4.233, "c": 34.508}, "sites": [["Cd", "1a", 0, 0, 0], ["Cd", "1a", 0, 0, 0.1915], ["Cd", "1a", 0, 0, 0.3827], ["Cd", "1a", 0, 0, 0.5739], ["Cd", "1a", 0, 0, 0.7868], ["Cd", "1b", "1/3", "2/3", 0.0959], ["Cd", "1b", "1/3", "2/3", 0.2871], ["Cd", "1b", "1/3", "2/3", 0.4783], ["Cd", "1b", "1/3", "2/3", 0.6689], ["Cd", "1b", "1/3", "2/3", 0.8821], ["Te", "1a", 0, 0, 0.7051], ["Te", "1a", 0, 0, 0.9183], ["S", "1a", 0, 0, 0.1178], ["S", "1a", 0, 0, 0.309], ["S", "1a", 0, 0, 0.5002], ["S", "1b", "1/3", "2/3", 0.0222], ["S", "1b", "1/3", "2/3", 0.2134], ["S", "1b", "1/3", "2/3", 0.4046], ["S", "1b", "1/3", "2/3", 0.5959], ["S", "1b", "1/3", "2/3", 0.809]], "relaxed_in": "r²SCAN+rVV10", "starting_structure": "a calculated one from the Materials Project"}, "values": {"r²SCAN_gap_without_the_coupling_eV": 0.16, "r²SCAN_gap_with_the_coupling_eV": 0.0}, "measured": ["Measured on CdS0.8Te0.2 (alloy, wurtzite, P63mc): optical gap 2.0 eV (film, direct allowed transition, optical transmission).", "Measured on CdS0.8Te0.2 (alloy): optical gap 2.0 eV (film, direct allowed transition, Tauc plot)."], "ground_state": {"method": "r²SCAN+rVV10", "program": "dft", "energy_above_hull_meV_per_atom": 31, "magnetic_order": "none"}, "notes_on_the_results": {"notes": ["With the coupling any gap is under 0.05 eV in this functional, so there are no band edges to tell of.", "HSE06 with the coupling keeps a gap, of 0.25 eV.", "The remaining notes are on the crystal's structure and ground state.", "Another structure of this formula, one from the Materials Project in space group I-4m2, lies 8 meV per atom below the crystal.", "In r²SCAN+rVV10, a gap as narrow as this crystal's is often half the real one, or less."]}, "run_times": {"this_property": ["r²SCAN single point (20 atoms, 36 k-points): 25 s on 4 vCPUs (AMD EPYC).", "r²SCAN single point (20 atoms, 144 k-points): 15 s on 16 vCPUs (AMD EPYC).", "r²SCAN single point with band energies (20 atoms, 64 k-points, bands at 52 k-points): 26 s on 16 vCPUs (AMD EPYC).", "r²SCAN single point with band energies (20 atoms, 64 k-points, bands at 8 k-points): 35 s on 4 vCPUs (AMD EPYC).", "r²SCAN+SOC single point with band energies (20 atoms, 49 k-points, with a search for the band edges over many further k-points): 82 s on 16 vCPUs (AMD EPYC).", "Together these used 37 vCPU-minutes."]}}